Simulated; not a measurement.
{"formula": "Hg2Ni2OF6", "space_group": "Fd-3m", "property": "electric field gradients and quadrupole couplings", "method": {"name": "r²SCAN+U (U = 2.4 eV on Ni)", "program": "our DFT code", "known_error": "These runs use our DFT code's usual PAW data, as the ground state did."}, "notes": ["The gradients are for atoms at rest. Vzz is the tensor's principal value of largest size. A coupling is the size of eQVzz/h, for the isotope's tabulated quadrupole moment Q (Stone, IAEA, INDC(NDS)-0833, 2021).", "Spin–orbit coupling is left out, which can move the gradients at and beside Hg. In our tests it moved some heavy elements' by next to nothing, and Bi's in Bi₂Se₃ by over half.", "We haven't compared a gradient at Hg with measurement, so the known error doesn't cover it.", "The remaining notes are on the crystal's structure and ground state.", "In our tests on five chlorides and bromides, the gap in r²SCAN with a U was up to 1.5 eV too narrow. We have tested no fluoride, whose gap may be several eV too narrow.", "With spin–orbit coupling a gap in r²SCAN+U is usually too narrow, so it needn't be nearer the real one than the gap without.", "r²SCAN+U can choose the wrong magnetic order, or give one to a crystal that really has none."], "values": {"sites": {"Hg": {"Vzz_1e21_V_per_m2": -28.7, "asymmetry": 0.0, "Vzz_axis": "along ⟨111⟩ (towards a neighbouring O)", "isotope": "201Hg", "quadrupole_coupling_size_MHz": 269, "highest_NQR_line_MHz": 134}, "Ni": {"Vzz_1e21_V_per_m2": 0.161, "asymmetry": 0.31, "isotope": "61Ni", "quadrupole_coupling_size_MHz": 0.629, "highest_NQR_line_MHz": 0.319}, "O": {"Vzz_1e21_V_per_m2": 0.006, "asymmetry": 0.0, "isotope": "17O", "quadrupole_coupling_size_MHz": 0.0036, "highest_NQR_line_MHz": 0.0011}, "F": {"Vzz_1e21_V_per_m2": 5.38, "asymmetry": 0.68}}}, "structure": {"origin_choice": 2, "cell": {"a": 10.363}, "sites": [["Hg", "16c", 0, 0, 0], ["Ni", "16d", 0.5, 0.5, 0.5], ["O", "8a", 0.125, 0.125, 0.125], ["F", "48f", 0.426, 0.125, 0.125]], "relaxed_in": "r²SCAN+U (U = 2.4 eV on Ni)", "starting_structure": "a measured one from the Crystallography Open Database"}, "ground_state": {"method": "r²SCAN+U", "program": "our DFT code", "energy_above_hull_meV_per_atom": 0, "magnetic_order": "antiferromagnetic"}, "notes_on_the_results": {"notes": ["Among the atoms of Hg, Vzz lies along 4 different directions.", "The gradient at Ni is less sure than the known error says. In our repeats of gradients over 0.3 × 10²¹ V/m² that passed our other checks, our DFT code's and VASP's sizes differed by over a quarter at 17 of 48 sites of Ni, against 4% of the sites of most other elements.", "The gradients are those of the magnetic state, whose order, uneven filling of the orbitals or slight distortion can give a site a gradient or an asymmetry that the structure's symmetry forbids. Where it makes a site's atoms differ, the largest is given. Vzz runs from +5.14 to +5.38 at F. An NQR line leaves out the hyperfine field of that order, which would split it."]}, "run_times": {"this_property": ["Our DFT code, r²SCAN+U single point with electric field gradients (22 atoms, 5×5×5 k-mesh, spin-polarised): 2.8 min on 4 vCPUs (Intel Xeon)."]}}